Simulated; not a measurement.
{"material": "amorphous Be₁O₀.₆₁N₀.₂₆ on InSb", "family": "amorphous insulators on silicon, germanium and other cubic channels", "design": {"channel": "InSb", "host": "Be", "guest": null, "share": 0.3, "nitrogen": 0.3}, "what": "one periodic stack of amorphous Be₁O₀.₆₁N₀.₂₆ and InSb(001), with two interfaces", "formula": "Be126In48N36O84Sb40", "method": "A stack is periodic, with two abrupt interfaces on InSb(001), and has no native oxide, interlayer, hydrogen or fixed charge. Both of the channel's faces end in In. The insulator has just enough extra anions to take the electrons of the faces' cut bonds. The insulator was melted and quenched between the faces by the learned potential PET-MAD, with every mass set to 25 u, under restraints that keep the channel whole, its back bonds free of anions, the anions apart and the film unpolarised. Then r²SCAN relaxed it for up to about eight steps at one k-point, with the channel's inner planes held, and lined up the two sides by the potentials at their atoms. The insulator's edges are medians over 6 cells of the glass alone, which PET-MAD quenched and r²SCAN relaxed. They are from PBE0 with 1/ε∞ of exact exchange, in one snapshot of PET-MAD's zero-point and 300 K vibrations. The channel's edges are HSE06's at r²SCAN's lattice, with the valence edge raised as spin–orbit coupling raises r²SCAN's. The code is our DFT code, but for the channel's lattice and spin–orbit shift and the glass's ε∞, which are VASP's.", "check_against_measurements": {"summary": "This method failed its check, against internal photoemission from one group on 12 channels and photoemission from seven groups on silicon. Between channels, a change in the insulator's conduction edge over the channel's valence edge was 0.68 eV off (root mean square), where 0.5 was allowed and predicting no change gives 0.70. A change of insulator was 0.69 eV off for electrons, against 0.64, and 0.87 for holes, against 0.92. Without silica, both were about twice as far off as predicting no change. Against internal photoemission, the conduction edges of insulators other than silica lay 0.5 eV too low on silicon, on average, and 0.5 eV too high on germanium. Barriers for holes were 0.7 eV too high on average, and Al₂O₃'s and HfO₂'s on silicon 0.9 to 2.3 eV too high. Nine of the alloy channels weren't compared, SiGe among them. The channel's gap, which the barrier for electrons subtracts, is unchecked, as are the density, the permittivity and the bonds.", "properties": {}}, "caveats": ["The potential feels no long-range field, and it sets where the ions near the interface end up, and so the interface's dipole. Melting eight pairs again in r²SCAN moved their mean barriers by up to 0.7 eV, and the standard errors leave that out.", "A stack has a gap if r²SCAN gives it over 0.3 eV at its one k-point. The others are averaged in, and the mean is unsound if they are the majority.", "By our own rule, a cell is partly crystallised if its cations' strongest Bragg peak is over half a perfect crystal's. Glassy ones have 0.15 to 0.4 of it, and some lie between.", "The hybrid's gaps of these glasses can miss those of real films by about 2 eV either way. Silica's is 9.9 eV against a measured 8.9 (Afanas'ev and Stesmans, 2000)."], "caution": "Some of these results are doubtful; see the notes after them.", "this_stack": {"electron_barrier_ev": 4.034, "hole_barrier_ev": 2.534, "r2scan_gap_at_one_k_point_ev": 0.914}, "mean_of_all_stacks": {"electron_barrier_ev": 4.282, "hole_barrier_ev": 2.287, "percent_with_a_gap": 90.0}, "partly_crystallised": false, "strongest_bragg_peak_of_the_cations": 0.113, "mean_atom_of_the_channel_faces": {"bonds_to_insulator_anions": 2.25, "bonds_to_insulator_cations": 0.812, "bonds_along_the_face": 0.0, "share_with_under_four_bonds": 0.125}, "largest_force_left_ev_angstrom": 0.058, "quench_ps": 14.7, "structure_from_learned_potential": {"lattice_angstrom": [[13.113, 0.0, 0.0], [0.0, 13.113, 0.0], [0.0, 0.0, 31.134]], "sites_fractional": [["In", 0.9909, 0.0699, 0.5257], ["In", 0.2396, 0.3118, 0.5529], ["In", 0.0293, 0.4882, 0.5142], ["In", 0.2752, 0.8152, 0.5318], ["In", 0.4985, 0.9958, 0.4896], ["In", 0.8041, 0.2744, 0.5396], ["In", 0.5206, 0.5328, 0.5294], ["In", 0.7734, 0.7257, 0.5306], ["Sb", 0.1586, 0.3574, 0.472], ["Sb", 0.3676, 0.1516, 0.4683], ["Sb", 0.1147, 0.9009, 0.4798], ["Sb", 0.3726, 0.6453, 0.4789], ["Sb", 0.6318, 0.376, 0.4816], ["Sb", 0.8516, 0.1431, 0.4668], ["Sb", 0.6509, 0.858, 0.471], ["Sb", 0.8948, 0.6223, 0.4698], ["In", 0.9996, 0.2475, 0.4189], ["In", 0.2535, 0.006, 0.4221], ["In", 0.0136, 0.7653, 0.4216], ["In", 0.2679, 0.5145, 0.4213], ["In", 0.5107, 0.2609, 0.4215], ["In", 0.747, 0.9958, 0.4173], ["In", 0.5029, 0.7516, 0.4214], ["In", 0.7455, 0.4969, 0.4233], ["Sb", 0.125, 0.125, 0.3685], ["Sb", 0.375, 0.375, 0.3685], ["Sb", 0.125, 0.625, 0.3685], ["Sb", 0.375, 0.875, 0.3685], ["Sb", 0.625, 0.125, 0.3685], ["Sb", 0.875, 0.375, 0.3685], ["Sb", 0.625, 0.625, 0.3685], ["Sb", 0.875, 0.875, 0.3685], ["In", 0.0, 0.0, 0.3159], ["In", 0.25, 0.25, 0.3159], ["In", 0.0, 0.5, 0.3159], ["In", 0.25, 0.75, 0.3159], ["In", 0.5, 0.0, 0.3159], ["In", 0.75, 0.25, 0.3159], ["In", 0.5, 0.5, 0.3159], ["In", 0.75, 0.75, 0.3159], ["Sb", 0.125, 0.375, 0.2632], ["Sb", 0.375, 0.125, 0.2632], ["Sb", 0.125, 0.875, 0.2632], ["Sb", 0.375, 0.625, 0.2632], ["Sb", 0.625, 0.375, 0.2632], ["Sb", 0.875, 0.125, 0.2632], ["Sb", 0.625, 0.875, 0.2632], ["Sb", 0.875, 0.625, 0.2632], ["In", 0.0, 0.25, 0.2106], ["In", 0.25, 0.0, 0.2106], ["In", 0.0, 0.75, 0.2106], ["In", 0.25, 0.5, 0.2106], ["In", 0.5, 0.25, 0.2106], ["In", 0.75, 0.0, 0.2106], ["In", 0.5, 0.75, 0.2106], ["In", 0.75, 0.5, 0.2106], ["Sb", 0.125, 0.125, 0.1579], ["Sb", 0.375, 0.375, 0.1579], ["Sb", 0.125, 0.625, 0.1579], ["Sb", 0.375, 0.875, 0.1579], ["Sb", 0.625, 0.125, 0.1579], ["Sb", 0.875, 0.375, 0.1579], ["Sb", 0.625, 0.625, 0.1579], ["Sb", 0.875, 0.875, 0.1579], ["In", 0.9871, 0.0122, 0.1078], ["In", 0.2597, 0.2425, 0.1058], ["In", 0.999, 0.502, 0.1082], ["In", 0.2596, 0.7392, 0.1034], ["In", 0.5021, 0.9995, 0.1035], ["In", 0.7513, 0.2475, 0.1065], ["In", 0.4919, 0.5059, 0.1048], ["In", 0.7511, 0.7486, 0.105], ["Sb", 0.1269, 0.3727, 0.0602], ["Sb", 0.3851, 0.1269, 0.0471], ["Sb", 0.1335, 0.8891, 0.0625], ["Sb", 0.3625, 0.6056, 0.0417], ["Sb", 0.6191, 0.3741, 0.0586], ["Sb", 0.8412, 0.0998, 0.0533], ["Sb", 0.6063, 0.8517, 0.0509], ["Sb", 0.8797, 0.6247, 0.055], ["In", 0.9952, 0.2263, 0.0279], ["In", 0.253, 0.9899, 0.0017], ["In", 0.9894, 0.7858, 0.0163], ["In", 0.234, 0.463, 0.9893], ["In", 0.4962, 0.2723, 0.9948], ["In", 0.69, 0.9537, 0.9823], ["In", 0.5086, 0.7093, 0.9895], ["In", 0.7338, 0.5098, 0.0085], ["Be", 0.5871, 0.1799, 0.8516], ["Be", 0.9779, 0.2525, 0.6911], ["O", 0.2921, 0.221, 0.9031], ["Be", 0.1299, 0.6676, 0.7844], ["N", 0.7346, 0.6785, 0.6777], ["O", 0.2885, 0.8772, 0.8886], ["Be", 0.0198, 0.6164, 0.9479], ["Be", 0.118, 0.1468, 0.6822], ["Be", 0.121, 0.5735, 0.8497], ["N", 0.1796, 0.5663, 0.8031], ["Be", 0.7017, 0.3319, 0.9465], ["N", 0.7724, 0.227, 0.9362], ["N", 0.6945, 0.269, 0.7683], ["Be", 0.9098, 0.7672, 0.8459], ["O", 0.5286, 0.3775, 0.6333], ["O", 0.461, 0.0494, 0.5667], ["Be", 0.1841, 0.6624, 0.9226], ["O", 0.1132, 0.2894, 0.6036], ["Be", 0.451, 0.0582, 0.8916], ["O", 0.1326, 0.5694, 0.9483], ["O", 0.8364, 0.6297, 0.7481], ["Be", 0.1312, 0.9471, 0.7402], ["O", 0.2051, 0.5662, 0.6079], ["Be", 0.7282, 0.5472, 0.573], ["Be", 0.0542, 0.3067, 0.9419], ["O", 0.5999, 0.1077, 0.8128], ["Be", 0.8293, 0.8872, 0.7877], ["Be", 0.2201, 0.2829, 0.6318], ["Be", 0.2755, 0.7885, 0.7006], ["N", 0.3667, 0.4556, 0.8225], ["Be", 0.0614, 0.0961, 0.9503], ["Be", 0.1166, 0.4701, 0.9171], ["O", 0.7905, 0.8493, 0.5722], ["Be", 0.018, 0.9368, 0.8163], ["O", 0.1034, 0.3749, 0.785], ["Be", 0.0796, 0.7523, 0.7106], ["O", 0.8017, 0.351, 0.6472], ["Be", 0.7392, 0.3986, 0.6083], ["O", 0.7707, 0.4286, 0.9538], ["Be", 0.4066, 0.1535, 0.5732], ["Be", 0.3526, 0.9418, 0.7684], ["Be", 0.1535, 0.4731, 0.7694], ["Be", 0.3797, 0.9636, 0.5584], ["Be", 0.8902, 0.1154, 0.6796], ["O", 0.543, 0.9557, 0.9467], ["Be", 0.563, 0.3243, 0.8932], ["N", 0.4847, 0.9634, 0.8607], ["O", 0.8709, 0.0055, 0.6959], ["O", 0.4171, 0.8873, 0.5242], ["Be", 0.5917, 0.3289, 0.7559], ["O", 0.8373, 0.6151, 0.5876], ["O", 0.0604, 0.4906, 0.8738], ["N", 0.1443, 0.6798, 0.8751], ["Be", 0.3055, 0.1632, 0.6956], ["N", 0.3052, 0.3666, 0.6118], ["O", 0.5989, 0.9331, 0.7919], ["O", 0.6644, 0.8453, 0.6364], ["Be", 0.6523, 0.648, 0.9347], ["Be", 0.3628, 0.7983, 0.6387], ["O", 0.9936, 0.0112, 0.9299], ["Be", 0.7629, 0.9919, 0.7184], ["Be", 0.7469, 0.2448, 0.6371], ["Be", 0.6963, 0.8971, 0.5953], ["Be", 0.4614, 0.5616, 0.8266], ["Be", 0.2389, 0.693, 0.8394], ["O", 0.1714, 0.7684, 0.8071], ["Be", 0.1119, 0.2651, 0.7678], ["O", 0.9023, 0.6387, 0.8514], ["O", 0.9281, 0.5578, 0.9317], ["O", 0.342, 0.8719, 0.8092], ["Be", 0.5062, 0.5801, 0.9023], ["N", 0.4023, 0.5189, 0.9142], ["O", 0.0991, 0.0799, 0.5846], ["N", 0.2569, 0.8886, 0.7365], ["Be", 0.8887, 0.4234, 0.6619], ["Be", 0.3562, 0.1601, 0.7848], ["Be", 0.0917, 0.3817, 0.7018], ["O", 0.3837, 0.4344, 0.7276], ["O", 0.3601, 0.3536, 0.9651], ["O", 0.8022, 0.131, 0.6352], ["Be", 0.9454, 0.592, 0.7642], ["Be", 0.4479, 0.4194, 0.9407], ["Be", 0.0239, 0.997, 0.8827], ["N", 0.1615, 0.369, 0.9396], ["O", 0.4986, 0.9513, 0.6368], ["N", 0.9313, 0.1889, 0.5694], ["O", 0.4733, 0.2405, 0.5889], ["O", 0.0004, 0.372, 0.6649], ["Be", 0.4252, 0.3361, 0.611], ["O", 0.2941, 0.7007, 0.9322], ["O", 0.0141, 0.7305, 0.9535], ["O", 0.8752, 0.2091, 0.7127], ["O", 0.4975, 0.1616, 0.883], ["O", 0.9378, 0.494, 0.7927], ["O", 0.6476, 0.8587, 0.8825], ["Be", 0.5707, 0.8759, 0.8353], ["O", 0.1793, 0.0757, 0.9548], ["Be", 0.9518, 0.5468, 0.8814], ["N", 0.0263, 0.863, 0.7161], ["Be", 0.0934, 0.7608, 0.6372], ["Be", 0.2527, 0.1775, 0.8564], ["Be", 0.3968, 0.9782, 0.657], ["O", 0.4094, 0.0467, 0.78], ["Be", 0.8593, 0.0536, 0.8414], ["O", 0.789, 0.972, 0.8198], ["Be", 0.0453, 0.9787, 0.6037], ["N", 0.3863, 0.7437, 0.6831], ["O", 0.6917, 0.2873, 0.5906], ["N", 0.0123, 0.4813, 0.5832], ["Be", 0.8929, 0.965, 0.947], ["Be", 0.4014, 0.2309, 0.8785], ["N", 0.1621, 0.4824, 0.7152], ["Be", 0.7341, 0.604, 0.7725], ["Be", 0.3544, 0.6325, 0.8983], ["O", 0.0063, 0.1579, 0.657], ["N", 0.0053, 0.2027, 0.9622], ["Be", 0.4638, 0.7879, 0.7188], ["Be", 0.6253, 0.6358, 0.6955], ["Be", 0.5005, 0.4767, 0.7096], ["Be", 0.0409, 0.3813, 0.6144], ["N", 0.7773, 0.9887, 0.9294], ["Be", 0.2952, 0.5516, 0.8194], ["N", 0.7584, 0.8641, 0.742], ["Be", 0.7652, 0.8856, 0.8951], ["O", 0.8007, 0.1346, 0.8676], ["O", 0.141, 0.0247, 0.6974], ["O", 0.1268, 0.9629, 0.7906], ["Be", 0.3088, 0.8173, 0.931], ["Be", 0.7841, 0.1992, 0.7444], ["O", 0.2995, 0.899, 0.6513], ["Be", 0.2303, 0.621, 0.6513], ["O", 0.0826, 0.2639, 0.7189], ["Be", 0.0821, 0.927, 0.6768], ["Be", 0.1263, 0.0683, 0.8211], ["Be", 0.0072, 0.1827, 0.8271], ["Be", 0.4195, 0.6273, 0.6766], ["O", 0.3234, 0.5517, 0.6661], ["Be", 0.9215, 0.7947, 0.9363], ["O", 0.4501, 0.3403, 0.8738], ["O", 0.5553, 0.5489, 0.8592], ["Be", 0.8225, 0.6792, 0.8875], ["O", 0.6647, 0.0214, 0.6788], ["O", 0.8034, 0.437, 0.5649], ["O", 0.5032, 0.548, 0.7778], ["N", 0.357, 0.6522, 0.842], ["Be", 0.5421, 0.0073, 0.5981], ["Be", 0.8516, 0.5279, 0.8278], ["N", 0.0418, 0.6685, 0.7474], ["O", 0.4551, 0.7386, 0.7639], ["N", 0.2075, 0.0674, 0.8645], ["O", 0.2187, 0.1992, 0.6647], ["Be", 0.1997, 0.9495, 0.8752], ["N", 0.9406, 0.8357, 0.8037], ["Be", 0.8656, 0.454, 0.9257], ["Be", 0.6313, 0.155, 0.7657], ["Be", 0.7555, 0.7862, 0.6537], ["O", 0.9268, 0.9884, 0.5954], ["N", 0.2626, 0.9555, 0.5713], ["N", 0.6529, 0.2843, 0.8611], ["N", 0.9852, 0.0559, 0.8389], ["Be", 0.8818, 0.1025, 0.5997], ["Be", 0.4082, 0.3347, 0.8229], ["Be", 0.6083, 0.1249, 0.6894], ["Be", 0.0894, 0.5743, 0.6012], ["Be", 0.8918, 0.5053, 0.5787], ["Be", 0.7109, 0.0529, 0.6349], ["N", 0.3457, 0.2138, 0.7395], ["N", 0.5368, 0.6901, 0.923], ["O", 0.961, 0.2954, 0.8332], ["Be", 0.761, 0.5818, 0.6427], ["Be", 0.9335, 0.3611, 0.8721], ["N", 0.1675, 0.7056, 0.6801], ["Be", 0.534, 0.654, 0.7645], ["Be", 0.1208, 0.6013, 0.7118], ["O", 0.5746, 0.3847, 0.7139], ["Be", 0.8738, 0.8825, 0.6055], ["Be", 0.431, 0.1099, 0.7295], ["Be", 0.397, 0.4473, 0.8723], ["Be", 0.9988, 0.3938, 0.8047], ["O", 0.5569, 0.8595, 0.7117], ["Be", 0.6698, 0.5697, 0.8549], ["O", 0.6639, 0.6108, 0.5417], ["Be", 0.7827, 0.1078, 0.9169], ["O", 0.661, 0.6347, 0.9832], ["Be", 0.3729, 0.9068, 0.8553], ["Be", 0.038, 0.1869, 0.6035], ["Be", 0.5792, 0.272, 0.6071], ["Be", 0.1154, 0.7864, 0.855], ["O", 0.0302, 0.6726, 0.6164], ["Be", 0.4202, 0.7491, 0.8127], ["Be", 0.6929, 0.0204, 0.7983], ["Be", 0.59, 0.9097, 0.6671], ["Be", 0.5648, 0.9333, 0.8998], ["O", 0.5476, 0.1421, 0.7295], ["O", 0.3718, 0.0501, 0.9284], ["Be", 0.3124, 0.4945, 0.6154], ["N", 0.8554, 0.7983, 0.8924], ["O", 0.3469, 0.7478, 0.5937], ["O", 0.3454, 0.221, 0.8281], ["O", 0.8924, 0.8683, 0.9758], ["N", 0.8769, 0.5452, 0.662], ["Be", 0.217, 0.0683, 0.5728], ["Be", 0.6323, 0.8805, 0.7488], ["Be", 0.4009, 0.6507, 0.5876], ["O", 0.4837, 0.3356, 0.7815], ["Be", 0.9884, 0.7946, 0.7599], ["N", 0.5679, 0.3536, 0.9445], ["Be", 0.8323, 0.6152, 0.6988], ["O", 0.7366, 0.5518, 0.8149], ["Be", 0.2235, 0.8652, 0.7876], ["O", 0.8673, 0.8329, 0.6507], ["O", 0.5258, 0.7671, 0.838], ["O", 0.6283, 0.2214, 0.6588], ["O", 0.6609, 0.0119, 0.5928], ["O", 0.0892, 0.8971, 0.8685], ["Be", 0.8946, 0.2484, 0.9424], ["Be", 0.2679, 0.309, 0.935], ["O", 0.3523, 0.8791, 0.9707], ["O", 0.6475, 0.6658, 0.7481], ["O", 0.1107, 0.179, 0.8011], ["Be", 0.4248, 0.9611, 0.9514], ["N", 0.3631, 0.0551, 0.6916], ["O", 0.6784, 0.5094, 0.6179], ["N", 0.529, 0.5717, 0.6797], ["Be", 0.5434, 0.5101, 0.6305], ["Be", 0.6942, 0.2969, 0.8156], ["Be", 0.9247, 0.6238, 0.6256], ["Be", 0.2598, 0.0952, 0.9165], ["Be", 0.5823, 0.3282, 0.673], ["Be", 0.4003, 0.317, 0.7427], ["Be", 0.7379, 0.7443, 0.7273], ["Be", 0.574, 0.7553, 0.8824], ["O", 0.719, 0.6274, 0.8943], ["Be", 0.9068, 0.8938, 0.6928], ["N", 0.099, 0.8857, 0.6284], ["O", 0.2879, 0.1628, 0.5694], ["Be", 0.2855, 0.4822, 0.7044], ["Be", 0.4323, 0.4551, 0.7777], ["N", 0.4475, 0.5438, 0.5921], ["O", 0.8641, 0.4569, 0.87], ["Be", 0.5117, 0.0198, 0.8102], ["O", 0.947, 0.3492, 0.9218], ["Be", 0.7494, 0.2325, 0.8845], ["Be", 0.217, 0.9132, 0.6152], ["O", 0.7347, 0.0834, 0.7536], ["Be", 0.2667, 0.9777, 0.6978]]}, "structure_after_r2scan": {"lattice_angstrom": [[13.113, 0.0, 0.0], [0.0, 13.113, 0.0], [0.0, 0.0, 31.134]], "sites_fractional": [["In", 0.9824, 0.0682, 0.5258], ["In", 0.2274, 0.3124, 0.5536], ["In", 0.0189, 0.489, 0.5147], ["In", 0.2741, 0.8155, 0.5325], ["In", 0.4989, 0.9979, 0.4928], ["In", 0.7987, 0.2724, 0.5407], ["In", 0.5135, 0.5331, 0.5288], ["In", 0.7652, 0.7242, 0.5306], ["Sb", 0.1507, 0.3628, 0.4724], ["Sb", 0.3674, 0.1494, 0.4682], ["Sb", 0.1119, 0.8999, 0.4808], ["Sb", 0.369, 0.6467, 0.4782], ["Sb", 0.6266, 0.3755, 0.4827], ["Sb", 0.8476, 0.1455, 0.4652], ["Sb", 0.6472, 0.8592, 0.4717], ["Sb", 0.8897, 0.6243, 0.4702], ["In", 0.9996, 0.2475, 0.4192], ["In", 0.2516, 0.0036, 0.4225], ["In", 0.0126, 0.7643, 0.4219], ["In", 0.2655, 0.5137, 0.4214], ["In", 0.5099, 0.2598, 0.4212], ["In", 0.746, 0.9943, 0.4172], ["In", 0.5013, 0.7512, 0.4212], ["In", 0.7434, 0.4948, 0.424], ["Sb", 0.125, 0.125, 0.3685], ["Sb", 0.375, 0.375, 0.3685], ["Sb", 0.125, 0.625, 0.3685], ["Sb", 0.375, 0.875, 0.3685], ["Sb", 0.625, 0.125, 0.3685], ["Sb", 0.875, 0.375, 0.3685], ["Sb", 0.625, 0.625, 0.3685], ["Sb", 0.875, 0.875, 0.3685], ["In", 0.0, 0.0, 0.3159], ["In", 0.25, 0.25, 0.3159], ["In", 0.0, 0.5, 0.3159], ["In", 0.25, 0.75, 0.3159], ["In", 0.5, 0.0, 0.3159], ["In", 0.75, 0.25, 0.3159], ["In", 0.5, 0.5, 0.3159], ["In", 0.75, 0.75, 0.3159], ["Sb", 0.125, 0.375, 0.2632], ["Sb", 0.375, 0.125, 0.2632], ["Sb", 0.125, 0.875, 0.2632], ["Sb", 0.375, 0.625, 0.2632], ["Sb", 0.625, 0.375, 0.2632], ["Sb", 0.875, 0.125, 0.2632], ["Sb", 0.625, 0.875, 0.2632], ["Sb", 0.875, 0.625, 0.2632], ["In", 0.0, 0.25, 0.2106], ["In", 0.25, 0.0, 0.2106], ["In", 0.0, 0.75, 0.2106], ["In", 0.25, 0.5, 0.2106], ["In", 0.5, 0.25, 0.2106], ["In", 0.75, 0.0, 0.2106], ["In", 0.5, 0.75, 0.2106], ["In", 0.75, 0.5, 0.2106], ["Sb", 0.125, 0.125, 0.1579], ["Sb", 0.375, 0.375, 0.1579], ["Sb", 0.125, 0.625, 0.1579], ["Sb", 0.375, 0.875, 0.1579], ["Sb", 0.625, 0.125, 0.1579], ["Sb", 0.875, 0.375, 0.1579], ["Sb", 0.625, 0.625, 0.1579], ["Sb", 0.875, 0.875, 0.1579], ["In", 0.9889, 0.0099, 0.1073], ["In", 0.2576, 0.2439, 0.1054], ["In", 0.0005, 0.5004, 0.1081], ["In", 0.2581, 0.7403, 0.1031], ["In", 0.5007, 0.9998, 0.1034], ["In", 0.751, 0.2476, 0.1063], ["In", 0.4918, 0.5048, 0.104], ["In", 0.7497, 0.7491, 0.1048], ["Sb", 0.1245, 0.3714, 0.058], ["Sb", 0.3811, 0.1247, 0.0467], ["Sb", 0.1297, 0.8853, 0.06], ["Sb", 0.3586, 0.6038, 0.0421], ["Sb", 0.6179, 0.3715, 0.0574], ["Sb", 0.8367, 0.0948, 0.0533], ["Sb", 0.6023, 0.8495, 0.0511], ["Sb", 0.877, 0.6215, 0.055], ["In", 0.992, 0.222, 0.0276], ["In", 0.2493, 0.99, 0.0003], ["In", 0.9825, 0.7822, 0.0152], ["In", 0.2318, 0.4624, 0.9866], ["In", 0.491, 0.2684, 0.9942], ["In", 0.6833, 0.9505, 0.9816], ["In", 0.5024, 0.7082, 0.9895], ["In", 0.73, 0.5107, 0.0075], ["Be", 0.5791, 0.1752, 0.8523], ["Be", 0.9711, 0.2482, 0.6935], ["O", 0.2846, 0.215, 0.903], ["Be", 0.12, 0.6671, 0.7845], ["N", 0.7237, 0.6751, 0.6779], ["O", 0.2807, 0.8732, 0.8891], ["Be", 0.0115, 0.6115, 0.9477], ["Be", 0.1108, 0.127, 0.6767], ["Be", 0.1119, 0.5714, 0.8497], ["N", 0.1733, 0.5678, 0.8033], ["Be", 0.6938, 0.3287, 0.9466], ["N", 0.764, 0.2229, 0.9363], ["N", 0.6846, 0.2662, 0.7678], ["Be", 0.9018, 0.7636, 0.8451], ["O", 0.5215, 0.3688, 0.6308], ["O", 0.4554, 0.0564, 0.567], ["Be", 0.1736, 0.6596, 0.9225], ["O", 0.1039, 0.2861, 0.6037], ["Be", 0.443, 0.0539, 0.8921], ["O", 0.1242, 0.5644, 0.9476], ["O", 0.8277, 0.6233, 0.7481], ["Be", 0.1222, 0.9397, 0.7392], ["O", 0.1946, 0.563, 0.6086], ["Be", 0.7204, 0.5452, 0.5726], ["Be", 0.0474, 0.3023, 0.9414], ["O", 0.5917, 0.1033, 0.8134], ["Be", 0.8181, 0.8829, 0.7876], ["Be", 0.2092, 0.2782, 0.6329], ["Be", 0.2668, 0.7827, 0.7006], ["N", 0.3578, 0.4517, 0.8231], ["Be", 0.0533, 0.0913, 0.9494], ["Be", 0.1078, 0.4651, 0.9161], ["O", 0.7825, 0.8489, 0.5718], ["Be", 0.0066, 0.9356, 0.8135], ["O", 0.1059, 0.3739, 0.7902], ["Be", 0.0704, 0.7482, 0.7102], ["O", 0.7921, 0.3483, 0.6464], ["Be", 0.7306, 0.3958, 0.6082], ["O", 0.7636, 0.4248, 0.9537], ["Be", 0.3976, 0.1608, 0.5673], ["Be", 0.3436, 0.9386, 0.7685], ["Be", 0.1488, 0.4714, 0.7711], ["Be", 0.3751, 0.9675, 0.56], ["Be", 0.8801, 0.1117, 0.6799], ["O", 0.5358, 0.9522, 0.9466], ["Be", 0.5546, 0.3222, 0.8931], ["N", 0.4757, 0.9596, 0.8607], ["O", 0.8623, 0.0015, 0.6961], ["O", 0.4151, 0.89, 0.5267], ["Be", 0.5797, 0.3218, 0.7548], ["O", 0.8279, 0.6137, 0.5869], ["O", 0.052, 0.4873, 0.8729], ["N", 0.1353, 0.6764, 0.8749], ["Be", 0.2944, 0.158, 0.6963], ["N", 0.2933, 0.3635, 0.6134], ["O", 0.588, 0.929, 0.7914], ["O", 0.6553, 0.8415, 0.6354], ["Be", 0.6451, 0.6461, 0.934], ["Be", 0.3533, 0.7937, 0.6383], ["O", 0.9839, 0.008, 0.9289], ["Be", 0.7532, 0.9873, 0.7182], ["Be", 0.7365, 0.2407, 0.6391], ["Be", 0.6872, 0.8954, 0.5947], ["Be", 0.453, 0.558, 0.8281], ["Be", 0.2283, 0.6852, 0.838], ["O", 0.1619, 0.7664, 0.807], ["Be", 0.1052, 0.2665, 0.7698], ["O", 0.8935, 0.634, 0.8509], ["O", 0.9203, 0.5526, 0.9315], ["O", 0.3331, 0.8682, 0.8092], ["Be", 0.4962, 0.5762, 0.9036], ["N", 0.3914, 0.5146, 0.9151], ["O", 0.0922, 0.0778, 0.5852], ["N", 0.2484, 0.8828, 0.7362], ["Be", 0.8786, 0.4205, 0.6619], ["Be", 0.3468, 0.1572, 0.7847], ["Be", 0.0775, 0.3839, 0.703], ["O", 0.3738, 0.4325, 0.7284], ["O", 0.3528, 0.3473, 0.9649], ["O", 0.7952, 0.1273, 0.6351], ["Be", 0.9374, 0.5869, 0.7643], ["Be", 0.4394, 0.4139, 0.9402], ["Be", 0.0133, 0.9907, 0.8815], ["N", 0.1544, 0.3645, 0.9382], ["O", 0.4895, 0.9487, 0.6356], ["N", 0.924, 0.186, 0.5698], ["O", 0.4603, 0.2579, 0.5761], ["O", 0.9905, 0.3711, 0.664], ["Be", 0.4139, 0.3413, 0.6074], ["O", 0.2838, 0.6966, 0.9324], ["O", 0.0064, 0.726, 0.9527], ["O", 0.8656, 0.2051, 0.7123], ["O", 0.489, 0.1572, 0.8834], ["O", 0.9324, 0.4887, 0.7925], ["O", 0.6381, 0.8544, 0.8816], ["Be", 0.5602, 0.8719, 0.8349], ["O", 0.171, 0.0702, 0.9533], ["Be", 0.9429, 0.5423, 0.8811], ["N", 0.0169, 0.858, 0.715], ["Be", 0.0844, 0.7562, 0.6366], ["Be", 0.2462, 0.1728, 0.8562], ["Be", 0.3885, 0.9751, 0.6565], ["O", 0.3993, 0.0434, 0.7801], ["Be", 0.8493, 0.0503, 0.8409], ["O", 0.7782, 0.9674, 0.8202], ["Be", 0.0384, 0.975, 0.6024], ["N", 0.3768, 0.7375, 0.6823], ["O", 0.6806, 0.285, 0.5898], ["N", 0.0032, 0.4774, 0.5831], ["Be", 0.8844, 0.9609, 0.9462], ["Be", 0.3936, 0.2268, 0.8786], ["N", 0.1521, 0.481, 0.7165], ["Be", 0.7257, 0.5991, 0.7726], ["Be", 0.3437, 0.6285, 0.8982], ["O", 0.9997, 0.1534, 0.6576], ["N", 0.9984, 0.1988, 0.9619], ["Be", 0.4536, 0.7826, 0.7182], ["Be", 0.6155, 0.6297, 0.6962], ["Be", 0.4883, 0.4672, 0.7079], ["Be", 0.031, 0.3779, 0.6148], ["N", 0.7686, 0.9847, 0.9282], ["Be", 0.2881, 0.5485, 0.8196], ["N", 0.747, 0.8598, 0.7418], ["Be", 0.7559, 0.8817, 0.8939], ["O", 0.792, 0.1317, 0.8672], ["O", 0.1337, 0.0148, 0.6951], ["O", 0.1163, 0.9596, 0.7891], ["Be", 0.3015, 0.8127, 0.9311], ["Be", 0.7744, 0.1962, 0.7441], ["O", 0.2912, 0.8949, 0.651], ["Be", 0.2201, 0.6166, 0.6522], ["O", 0.065, 0.2748, 0.723], ["Be", 0.0742, 0.9183, 0.6752], ["Be", 0.1199, 0.0638, 0.8202], ["Be", 0.9997, 0.1781, 0.8263], ["Be", 0.4106, 0.6212, 0.6767], ["O", 0.3131, 0.5467, 0.6665], ["Be", 0.9137, 0.7901, 0.9353], ["O", 0.4407, 0.3365, 0.8746], ["O", 0.5462, 0.5435, 0.8609], ["Be", 0.8134, 0.6759, 0.8861], ["O", 0.6571, 0.0147, 0.679], ["O", 0.7949, 0.4349, 0.5649], ["O", 0.4952, 0.5448, 0.7799], ["N", 0.3486, 0.6489, 0.8423], ["Be", 0.5343, 0.0096, 0.5986], ["Be", 0.8433, 0.5209, 0.8271], ["N", 0.0322, 0.6654, 0.7473], ["O", 0.4449, 0.7331, 0.7633], ["N", 0.2024, 0.0618, 0.8632], ["O", 0.2061, 0.1926, 0.6654], ["Be", 0.1912, 0.9451, 0.8759], ["N", 0.931, 0.8324, 0.8026], ["Be", 0.858, 0.4493, 0.9256], ["Be", 0.6222, 0.1513, 0.7666], ["Be", 0.7455, 0.7827, 0.6535], ["O", 0.9198, 0.9854, 0.5949], ["N", 0.2582, 0.9562, 0.5722], ["N", 0.6435, 0.281, 0.8612], ["N", 0.9754, 0.0509, 0.8378], ["Be", 0.8742, 0.0993, 0.6001], ["Be", 0.3992, 0.3309, 0.8232], ["Be", 0.6047, 0.1187, 0.6922], ["Be", 0.079, 0.5708, 0.6012], ["Be", 0.8828, 0.5036, 0.5792], ["Be", 0.7019, 0.0518, 0.6356], ["N", 0.337, 0.2104, 0.7391], ["N", 0.5283, 0.6871, 0.9232], ["O", 0.9555, 0.2914, 0.8333], ["Be", 0.7494, 0.5785, 0.6432], ["Be", 0.9234, 0.3543, 0.872], ["N", 0.1574, 0.7018, 0.6798], ["Be", 0.5251, 0.6499, 0.7657], ["Be", 0.1112, 0.5986, 0.7127], ["O", 0.5566, 0.3719, 0.7117], ["Be", 0.8655, 0.8801, 0.6054], ["Be", 0.4221, 0.1057, 0.7297], ["Be", 0.3864, 0.4429, 0.873], ["Be", 0.9977, 0.3919, 0.8068], ["O", 0.5457, 0.8552, 0.7109], ["Be", 0.6608, 0.5627, 0.8552], ["O", 0.6566, 0.6081, 0.541], ["Be", 0.7746, 0.1041, 0.9164], ["O", 0.6565, 0.635, 0.9826], ["Be", 0.3634, 0.9041, 0.8553], ["Be", 0.03, 0.1843, 0.6038], ["Be", 0.5642, 0.2904, 0.5943], ["Be", 0.1099, 0.7842, 0.8554], ["O", 0.0201, 0.669, 0.6158], ["Be", 0.4109, 0.7448, 0.8125], ["Be", 0.6829, 0.0159, 0.798], ["Be", 0.5808, 0.9058, 0.6664], ["Be", 0.5569, 0.9297, 0.8995], ["O", 0.5384, 0.1349, 0.7308], ["O", 0.3639, 0.0453, 0.929], ["Be", 0.297, 0.4902, 0.6173], ["N", 0.8472, 0.795, 0.8915], ["O", 0.34, 0.7432, 0.5929], ["O", 0.3375, 0.2181, 0.8279], ["O", 0.885, 0.864, 0.9749], ["N", 0.8659, 0.5431, 0.6614], ["Be", 0.2101, 0.0679, 0.5733], ["Be", 0.6206, 0.8766, 0.7483], ["Be", 0.3939, 0.6452, 0.5878], ["O", 0.474, 0.3323, 0.7817], ["Be", 0.9786, 0.7898, 0.759], ["N", 0.5604, 0.3516, 0.9441], ["Be", 0.8222, 0.6119, 0.6988], ["O", 0.7274, 0.5445, 0.8148], ["Be", 0.2155, 0.8606, 0.7874], ["O", 0.8578, 0.8292, 0.6504], ["O", 0.5171, 0.7623, 0.8371], ["O", 0.6311, 0.2134, 0.6638], ["O", 0.6529, 0.0107, 0.593], ["O", 0.0821, 0.8934, 0.8693], ["Be", 0.8863, 0.2443, 0.9426], ["Be", 0.26, 0.3024, 0.9349], ["O", 0.3461, 0.8741, 0.9707], ["O", 0.6382, 0.6605, 0.7486], ["O", 0.1034, 0.1745, 0.8006], ["Be", 0.4182, 0.9566, 0.9518], ["N", 0.354, 0.0508, 0.6916], ["O", 0.669, 0.5068, 0.6172], ["N", 0.5202, 0.5643, 0.6797], ["Be", 0.5368, 0.5081, 0.6301], ["Be", 0.6828, 0.2947, 0.8152], ["Be", 0.9134, 0.6237, 0.6255], ["Be", 0.2525, 0.0902, 0.9156], ["Be", 0.5734, 0.315, 0.6709], ["Be", 0.3916, 0.3141, 0.7426], ["Be", 0.7254, 0.7413, 0.727], ["Be", 0.5646, 0.7511, 0.8817], ["O", 0.7105, 0.6242, 0.8936], ["Be", 0.8984, 0.8906, 0.692], ["N", 0.0913, 0.8803, 0.6264], ["O", 0.2785, 0.1638, 0.5679], ["Be", 0.2752, 0.4781, 0.7052], ["Be", 0.4244, 0.4521, 0.7783], ["N", 0.442, 0.5385, 0.5919], ["O", 0.8559, 0.4514, 0.8696], ["Be", 0.5019, 0.0165, 0.8103], ["O", 0.9392, 0.3444, 0.9217], ["Be", 0.7393, 0.2284, 0.8846], ["Be", 0.2101, 0.9099, 0.6148], ["O", 0.7251, 0.0795, 0.7535], ["Be", 0.2599, 0.97, 0.6969]]}, "definitions": "The barrier for holes is the channel's valence edge less the insulator's, and that for electrons is the insulator's conduction edge less the channel's. By our own rule, the glass's valence edge passes over one filled level for every 20 anions, which in oxides usually puts it 0.2 to 0.7 eV under the highest, and with nitrogen can put it further. Its conduction edge passes over up to as many empty levels that are spread over fewer than ten atoms.", "notes_on_the_results": {"caveats": ["The channel has next to no gap in this calculation, and any that the real one has would lower the barrier for electrons."]}, "run_times": ["r²SCAN and HSE06 on the channel's crystal in our DFT code (8 atoms): 59 s on 16 vCPUs (AMD EPYC).", "melt, quench and vibrations of the glass with PET-MAD, 6 runs (161 atoms): 1,662 to 3,516 s each on 4 vCPUs (AMD EPYC, Intel Xeon).", "r²SCAN relaxation of the glass in our DFT code, 6 runs (161 atoms): 75 to 212 s each on 16 vCPUs (AMD EPYC).", "levels of the glass in our DFT code, once with HSE06 and twice with dielectric-dependent PBE0, 6 runs (161 atoms): 147 to 275 s each on 16 vCPUs (AMD EPYC).", "melt and quench of the insulator on the channel with PET-MAD, 10 runs (334 atoms): 760 to 2,169 s each on 16 vCPUs (AMD EPYC, Intel Xeon).", "r²SCAN relaxation of the stack in our DFT code, 10 runs (334 atoms): 250 to 619 s each on 16 vCPUs (AMD EPYC, Intel Xeon)."]}